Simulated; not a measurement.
{"formula": "Sr3SnO", "space_group": "Pm-3m", "property": "surface energy and work function", "of": {"face": "(1 1 1)", "termination": "half a plane of O, with Sr3Sn at 1.48 Å beneath it as cut"}, "method": {"name": "r²SCAN+rVV10 on a slab", "program": "dft", "known_error": "In our r²SCAN tests, work functions were 0.2 eV too low on average and up to 0.7 (37 faces of 16 crystals), and five elements' mean surface energies within 21% of measurement; compounds' are untested."}, "notes": ["The surface stress is rough: in our test on one face of a metal, it went from 0.8 to 1.9 N/m with the mesh and the thickness.", "The cut leaves half of one plane on each side, and a face that ends in a whole plane can have very different values.", "The cut breaks 13.2 Sr–Sn (3.62 Å) and 6.6 Sr–O (2.56 Å) bonds per nm², for the two new faces together.", "The slab is bare and stoichiometric. A learned potential (PET-OMat) chose its cut and starting positions, from which r²SCAN+rVV10 relaxed it. A reconstruction may have been missed, and no other thickness was tried.", "The values leave out spin–orbit coupling."], "caution": "Some of these results are doubtful; see the notes after them.", "values": {"surface_energy_J_per_m2": 1.08, "work_function_eV": null, "tensile_surface_stress_averaged_over_directions_N_per_m": -0.4, "outer_atoms_move_out_from_slab_middle_A": {"O": -0.41}}, "structure": {"cell": {"a": 5.122}, "sites": [["Sr", "3c", 0, 0.5, 0.5], ["Sn", "1a", 0, 0, 0], ["O", "1b", 0.5, 0.5, 0.5]], "relaxed_in": "r²SCAN+rVV10", "starting_structure": "a guess, made by putting other elements into a known structure and scaling its cell", "slab": {"atoms": 50, "thickness_A": 14.8, "surface_cell": {"a": 7.24, "b": 12.55, "gamma": 90.0}}}, "ground_state": {"method": "r²SCAN+rVV10", "program": "dft", "energy_above_hull_meV_per_atom": 0, "magnetic_order": "none"}, "notes_on_the_results": {"notes": ["Those differ slightly, which adds to the error of any difference between the runs, and can by itself fail a check.", "The crystal has next to no gap, but the slab has one of 0.32 eV, and its Fermi level is taken at the middle of that. So its levels are unreliable, and aren't given as values.", "Another cut of this face gives 1.19 J/m², as the mean of its two sides.", "The remaining notes are on the crystal's structure and ground state.", "The crystal's relaxation began in space group Pnma with 20 atoms in the primitive cell, and ended within 0.03 Å of the higher symmetry of space group Pm-3m.", "The ground state's bands, in r²SCAN+rVV10, touch or overlap only slightly, and that functional can close a real gap."]}, "run_times": {"this_property": ["The learned potential PET-OMat, first guess at the structure, which DFT may not use (5 atoms): 7 s on 4 vCPUs (AMD EPYC).", "The learned potential PET-OMat, screening and relaxations of candidate slabs, 3 runs (at most 112 atoms): from 35 s (1 face) to 1.9 min (7 faces) on 16 vCPUs (AMD EPYC), summing to 3.6 min.", "r²SCAN+rVV10 relaxation in a fixed cell, 5 runs (cell with vacuum): from 23 s (15 atoms, 64 k-points, 4 steps) to 1.8 min (50 atoms, 15 k-points, 5 steps) on 16 vCPUs (Intel Xeon), summing to 4.9 min.", "r²SCAN+rVV10 single point, 6 runs: from 22 s (10 atoms, 858 k-points) to 1.7 min (50 atoms, 40 k-points, cell with vacuum) on 16 vCPUs (Intel Xeon), summing to 4.7 min.", "r²SCAN+rVV10 single point, 3 runs (5 atoms): from 18 s (1,573 k-points) to 45 s (1,584 k-points) on 4 vCPUs (Intel Xeon), summing to 1.7 min.", "r²SCAN+rVV10 single point (30 atoms, 66 k-points, cell with vacuum): 3.9 min on 16 vCPUs (Intel Xeon).", "r²SCAN+rVV10 single point with band energies (50 atoms, 40 k-points, bands at 14 k-points, cell with vacuum): 3.6 min on 16 vCPUs (Intel Xeon).", "Together these used 5.6 vCPU-hours.", "These runs were for 5 cuts of its faces together."]}}